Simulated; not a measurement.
{"material": "amorphous Si₁₁Te₈₉", "family": "selector and phase-change alloys", "design": {"base": "Te", "second": "Si", "second_percent": 11, "third": null, "third_percent": 0, "fourth": null, "fourth_percent": 0}, "nominal_atomic_percent": {"Si": 11.0, "Te": 89.0}, "method": "One cell of this glass, which learned potentials quenched from the melt and DFT then relaxed. One cell's values scatter about the glass's. The melts were cooled under a load, which was chosen to bring six trial glasses near their measured densities. So fast a quench leaves more disorder than a real glass has, and the composition may really crystallise or unmix. VASP then calculated the cells in r²SCAN+rVV10 at one k-point, without spin. A cell counts as relaxed if no force is over 0.15 eV/Å. A learned potential proposes how the ions follow a strain or a field, and directions in which it slides are pinned. That can leave one cell's modulus a fifth too high. The moduli are Voigt's averages, an upper bound. Neighbours are counted within 0.4 Å of the sum of their covalent radii but not across four-membered rings, and their means are over the atoms. The mean bond length averages each kind of bond's median. The formation energy is from the elements' crystals and molecules, whose runs had their own cutoff and k-meshes, with no correction. The electrons' responses are plain r²SCAN's. The spectrum is of independent electrons on a finer mesh, with the empty bands raised by HSE06's shift. Tauc's line is fitted where α is 100,000 to 400,000 per cm. The index is at 1550 nm, from that spectrum alone. The index leaves out the defects' absorption, below the Tauc gap or under 0.25 eV in r²SCAN. A nearly gapless cell's index can be a fifth from the others'.", "check_against_measurements": {"summary": "Against measurements on chalcogenide films and glasses, this method's mean error, and its root-mean-square error in a change, were: density 3% low and 4% (32 cases, and 1 with no value); Young's modulus 14% low and 20% (32 cases); index 7% high and 11% (18 cases); dielectric constant κ 4% high and 24% (8 cases, and 2 with no value); Tauc gap 22% low and 29% (27 cases). Over amorphous materials of all sorts, they were 1% high and 2% for 50 bond lengths, and 1% high and 13% for 53 coordination numbers. Between like materials the Tauc gap did no better than predicting no change. There were too few cases to judge dielectric constant κ. No formation energy or thermal conductivity was compared.", "properties": {"density": {"bar": "met", "least_change_taken_as_resolved": "10%"}, "Young's modulus": {"bar": "missed, with an error in a change of 20%, against a bar of 13% and 44% for predicting no change", "least_change_taken_as_resolved": "22%"}, "refractive index": {"bar": "missed, with an error in a change of 11%, against a bar of 3.5% and 22% for predicting no change", "least_change_taken_as_resolved": "13%"}, "mean bond length": {"bar": "missed, with an error in a change of 2.7% among films, against a bar of 2% and 22% for predicting no change", "least_change_taken_as_resolved": "4%"}, "mean coordination number": {"bar": "missed, with an error in a change of 13% (15% among films), against a bar of 10% and 69% for predicting no change", "least_change_taken_as_resolved": "17%"}}, "failed": {"Tauc gap, between like materials": "an error in a change of 29%, against a bar of 9% and 24% for predicting no change"}}, "atoms_in_the_cell": {"Si": 11, "Te": 89}, "density_g_per_cm3": 5.403, "youngs_modulus_gpa": 18.626, "mean_coordination": 2.46, "mean_bond_length_angstrom": 2.759, "formation_energy_ev_per_atom": 0.092, "refractive_index": 4.729, "bulk_modulus_gpa": 16.472, "shear_modulus_gpa": 7.101, "hse06_gap_between_levels_at_gamma_ev": 0.417, "failures": ["It gave no response to a field. Its gap in r²SCAN is under 0.25 eV, which is too narrow for a finite field."], "structure_from_the_learned_potential": {"cubic_cell_side_angstrom": 15.232, "positions_angstrom": {"Si": [[10.224, 11.402, 10.367], [9.313, 15.012, 5.908], [7.333, 14.062, 6.832], [1.391, 12.13, 13.825], [9.916, 6.78, 4.13], [2.655, 13.423, 10.71], [12.757, 1.758, 13.713], [7.437, 10.487, 11.945], [6.421, 1.827, 5.53], [9.091, 6.417, 7.515], [15.216, 0.424, 0.15]], "Te": [[7.458, 9.689, 2.863], [4.617, 11.391, 5.065], [2.918, 4.026, 10.99], [11.62, 2.95, 6.783], [5.625, 1.428, 1.407], [10.58, 9.528, 13.895], [14.865, 4.3, 8.137], [13.178, 11.685, 8.189], [7.243, 3.701, 1.624], [12.278, 2.555, 2.644], [9.481, 9.201, 4.76], [7.558, 10.242, 14.492], [5.619, 7.218, 11.47], [0.764, 7.295, 3.585], [4.747, 1.089, 12.051], [8.835, 1.897, 11.562], [2.112, 11.81, 3.685], [7.532, 13.357, 2.128], [5.081, 12.25, 0.82], [3.2, 13.846, 2.147], [3.55, 13.159, 8.389], [9.331, 9.063, 10.943], [8.277, 12.775, 11.245], [14.392, 13.415, 3.741], [11.226, 7.735, 7.322], [15.149, 4.113, 10.878], [2.077, 7.618, 10.381], [4.471, 7.01, 5.39], [10.94, 0.467, 7.736], [6.872, 7.058, 2.243], [10.257, 13.071, 4.55], [5.964, 4.264, 11.1], [11.107, 5.415, 12.822], [1.051, 13.481, 7.28], [8.3, 5.331, 5.396], [10.739, 2.765, 14.872], [3.039, 10.539, 14.812], [2.783, 1.858, 6.405], [9.605, 6.289, 1.678], [9.453, 0.494, 0.839], [14.693, 8.341, 9.684], [13.28, 10.931, 5.374], [3.274, 8.116, 2.77], [1.117, 11.547, 11.378], [7.274, 7.991, 8.252], [5.468, 14.731, 5.264], [14.436, 11.749, 14.996], [10.366, 11.76, 7.854], [8.68, 1.689, 4.368], [12.269, 6.24, 4.869], [0.493, 0.521, 2.622], [13.02, 14.648, 14.65], [3.834, 9.379, 6.723], [3.515, 5.254, 1.586], [0.678, 9.999, 5.963], [0.672, 5.004, 1.959], [13.128, 9.086, 12.677], [6.92, 15.172, 9.049], [7.062, 1.148, 13.626], [12.472, 12.009, 11.232], [6.064, 7.162, 14.249], [4.724, 13.446, 12.161], [8.809, 12.933, 14.956], [0.226, 9.588, 1.203], [5.286, 6.103, 8.005], [11.814, 14.341, 2.645], [12.711, 5.291, 2.102], [1.737, 7.645, 13.067], [3.267, 2.562, 0.512], [1.322, 0.324, 11.084], [11.28, 10.817, 1.091], [14.969, 2.783, 14.442], [12.895, 8.916, 2.192], [6.75, 4.325, 13.946], [5.138, 10.115, 11.119], [12.721, 1.693, 11.208], [10.664, 15.051, 11.717], [4.665, 3.352, 4.624], [2.787, 4.995, 13.544], [13.522, 6.446, 13.605], [13.694, 2.381, 5.039], [0.086, 7.456, 7.148], [6.656, 2.496, 7.982], [9.474, 4.57, 9.224], [7.269, 11.617, 7.096], [2.003, 14.645, 14.093], [0.559, 0.778, 8.27], [11.693, 6.013, 10.116], [2.172, 4.507, 7.028]]}}, "structure_relaxed_by_dft": {"cubic_cell_side_angstrom": 15.305, "positions_angstrom": {"Si": [[10.362, 11.547, 10.437], [9.214, 15.023, 5.832], [7.237, 14.099, 6.767], [1.558, 12.234, 14.018], [9.807, 6.721, 4.254], [2.796, 13.411, 10.903], [12.901, 1.792, 13.477], [7.578, 10.668, 12.017], [6.258, 1.723, 5.499], [9.018, 6.39, 7.721], [0.019, 0.467, 0.052]], "Te": [[7.765, 9.989, 2.725], [4.81, 11.209, 5.281], [3.723, 4.026, 11.17], [11.597, 2.897, 6.734], [5.501, 1.382, 1.163], [10.709, 9.749, 13.963], [14.958, 4.366, 8.33], [13.137, 11.681, 7.943], [7.135, 3.629, 1.687], [12.078, 2.212, 2.69], [9.606, 9.145, 4.916], [7.736, 10.471, 14.594], [6.016, 7.431, 11.537], [0.695, 7.396, 3.733], [4.656, 1.116, 11.962], [8.915, 1.667, 11.518], [1.89, 11.817, 3.802], [7.403, 13.775, 2.009], [5.026, 12.123, 1.264], [2.882, 13.825, 2.164], [3.519, 13.068, 8.529], [9.433, 9.207, 10.977], [8.408, 12.953, 11.287], [14.453, 13.311, 3.76], [11.038, 7.859, 7.307], [0.193, 3.849, 10.975], [1.705, 7.545, 10.674], [4.41, 7.088, 5.624], [10.952, 0.344, 7.571], [6.731, 7.553, 2.135], [10.088, 13.058, 4.414], [6.532, 4.41, 11.134], [11.425, 5.684, 12.673], [0.885, 13.397, 7.734], [8.133, 5.375, 5.591], [10.73, 2.913, 14.311], [3.35, 10.602, 14.667], [2.642, 1.756, 6.407], [9.362, 6.181, 1.804], [9.472, 0.888, 0.469], [14.393, 8.343, 9.925], [13.289, 10.899, 5.233], [3.283, 8.09, 2.898], [1.106, 11.663, 11.605], [7.076, 7.812, 8.601], [5.318, 14.693, 5.239], [14.719, 11.944, 15.303], [10.355, 12.038, 7.944], [8.533, 1.68, 4.376], [12.202, 6.056, 4.721], [0.448, 0.496, 2.545], [13.132, 14.794, 14.509], [3.61, 9.402, 6.971], [3.216, 5.266, 1.651], [0.663, 9.993, 6.101], [0.376, 5.18, 1.97], [13.34, 9.294, 12.779], [6.957, 15.243, 9.029], [7.084, 1.158, 13.693], [12.619, 12.115, 11.289], [6.983, 7.322, 14.231], [4.859, 13.53, 12.343], [8.961, 13.178, 15.135], [0.377, 9.748, 1.359], [5.036, 5.915, 8.15], [11.873, 14.318, 2.761], [12.334, 5.036, 2.071], [1.884, 7.811, 13.359], [3.156, 2.707, 0.205], [1.519, 0.334, 11.239], [11.445, 10.977, 1.108], [15.045, 2.838, 14.428], [13.094, 9.085, 2.235], [7.031, 4.327, 14.073], [5.295, 10.22, 11.183], [12.934, 1.748, 10.968], [10.949, 15.038, 11.558], [4.509, 3.211, 4.51], [3.225, 5.108, 13.786], [13.745, 6.619, 13.765], [13.627, 2.301, 4.962], [0.024, 7.407, 7.361], [6.373, 2.444, 7.938], [9.636, 4.54, 9.333], [7.255, 11.571, 6.803], [2.155, 14.754, 14.232], [0.617, 0.738, 8.489], [12.029, 5.986, 9.921], [2.104, 4.43, 6.97]]}}, "run_times": ["melt and quench on a learned NEP in LAMMPS, and an anneal on PET-MAD-S 1.6, 6 runs (100 atoms): 1,005 to 1,148 s each on 4 vCPUs (AMD EPYC).", "r²SCAN+rVV10 relaxation in VASP, 6 runs (100 atoms): 1,029 to 2,145 s each on 16 vCPUs (AMD EPYC, Intel Xeon).", "a step, with no result, 4 runs: 82 to 144 s each on 16 vCPUs (AMD EPYC, Intel Xeon).", "r²SCAN+rVV10 elastic constants in VASP, 6 runs (100 atoms): 1,068 to 2,485 s each on 16 vCPUs (AMD EPYC, Intel Xeon).", "HSE06 levels in VASP, 4 runs (100 atoms): 178 to 232 s each on 16 vCPUs (AMD EPYC, Intel Xeon).", "r²SCAN optical spectrum in VASP, 4 runs (100 atoms): 479 to 657 s each on 16 vCPUs (AMD EPYC, Intel Xeon)."]}